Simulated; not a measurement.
{"formula": "BaPt(PO4)2", "space_group": "C2/m", "property": "Seebeck coefficient against doping and temperature", "of": {"carriers": "holes"}, "method": {"name": "Boltzmann equation at a constant relaxation time, on r²SCAN's bands with spin–orbit coupling", "program": "The DFT code and BoltzTraP2 26.3.1", "known_error": "In our only tests with gaps over 1 eV in r²SCAN, on three oxides and TiCoSb, whose gaps reach 2.2 eV, it fell short of all 14 measured coefficients, typically by a third."}, "notes": ["BoltzTraP2 interpolated the bands from 243 k-points that symmetry leaves distinct, and misses further points near the edges by about 1 meV.", "Each mass is that of one parabolic band with as many holes and the same conductivity or Seebeck coefficient.", "While one sign of carrier conducts, the coefficient depends on how the relaxation time changes with energy, and not on its length. The second set of values has scattering in proportion to the density of states, which in doped crystals missed measurements by more, nearly always falling short, and sometimes had the wrong sign.", "The highest power factor is sought among the dopings of 10¹⁷ to 10²¹ per cm³ that give the coefficient the carriers' own sign, and leave the Fermi level within 0.5 eV of the gap.", "Doping only moves the Fermi level in the static crystal's bands, which is crude at 10²¹ per cm³. Phonon drag and polarons are left out, and whether the crystal can be so doped or so heated isn't calculated.", "The remaining notes are on the crystal's structure and ground state.", "In our tests on compounds of Rh, Ir, Pd, Pt or Au with oxygen or a halogen, the gap in r²SCAN was typically 30 to 50% narrower than HSE06's, which may itself be too wide."], "caution": "Some of these results are doubtful; see the notes after them.", "values": {"net_doping_per_cm3": [1e+18, 1e+19, 1e+20, 1e+21], "seebeck_coefficient_microvolt_per_K": {"300 K": [682, 484, 285, 96], "600 K": [745, 546, 348, 154], "900 K": [777, 579, 380, 182]}, "seebeck_coefficient_with_scattering_by_density_of_states_microvolt_per_K": {"300 K": [673, 475, 276, 72], "600 K": [716, 518, 319, 116], "900 K": [750, 552, 353, 156]}, "seebeck_coefficient_by_axis_microvolt_per_K": {"best conducting": {"300 K": [676, 478, 279, 85], "600 K": [731, 533, 334, 137], "900 K": [764, 565, 367, 169]}, "second": {"300 K": [687, 489, 290, 100], "600 K": [749, 551, 353, 157], "900 K": [781, 582, 384, 186]}, "third": {"300 K": [933, 736, 551, 386], "600 K": [917, 718, 516, 282], "900 K": [866, 667, 467, 249]}}, "conductivity_over_relaxation_time_1e18_per_ohm_m_s": {"300 K": [0.0072, 0.072, 0.72, 7.0], "600 K": [0.0064, 0.064, 0.64, 5.9], "900 K": [0.0054, 0.053, 0.53, 4.9]}, "conductivity_over_relaxation_time_by_axis_1e18_per_ohm_m_s": {"best conducting": {"300 K": [0.012, 0.12, 1.2, 11], "600 K": [0.01, 0.1, 1.0, 8.9], "900 K": [0.0079, 0.079, 0.78, 6.9]}, "second": {"300 K": [0.0091, 0.091, 0.92, 9.4], "600 K": [0.0085, 0.085, 0.85, 8.0], "900 K": [0.0072, 0.072, 0.72, 6.7]}, "third": {"300 K": [9.1e-05, 0.00092, 0.0097, 0.28], "600 K": [0.00059, 0.006, 0.062, 0.92], "900 K": [0.0009, 0.009, 0.091, 1.1]}}, "fermi_level_below_the_valence_band_top_eV": {"300 K": [-0.15, -0.09, -0.03, 0.07], "600 K": [-0.35, -0.23, -0.11, 0.04], "900 K": [-0.56, -0.38, -0.2, 0.0]}, "conductivity_mass_in_electron_masses": {"300 K": [3.9, 3.9, 3.9, 4.0], "600 K": [4.4, 4.4, 4.4, 4.7], "900 K": [5.3, 5.3, 5.3, 5.8]}, "seebeck_mass_in_electron_masses": {"300 K": [4.3, 4.3, 4.2, 3.4], "600 K": [3.5, 3.5, 3.5, 3.2], "900 K": [3.0, 3.0, 3.0, 2.7]}, "highest_power_factor_over_relaxation_time_1e10_W_per_m_K2_s": {"300 K": 7.9, "600 K": 14, "900 K": 16}, "doping_at_that_power_factor_per_cm3": {"300 K": 4e+20, "600 K": 8e+20, "900 K": 9e+20}, "seebeck_coefficient_at_that_power_factor_microvolt_per_K": {"300 K": 167, "600 K": 176, "900 K": 189}, "gap_of_these_bands_eV": 2.15}, "structure": {"cell": {"a": 8, "b": 5.206, "c": 7.832, "beta": 95.35}, "sites": [["Ba", "2a", 0, 0, 0], ["Pt", "2c", 0, 0, 0.5], ["P", "4i", 0.3742, 0, 0.6984], ["O", "4i", 0.2476, 0, 0.5405], ["O", "4i", 0.3147, 0, 0.8761], ["O", "8j", 0.0109, 0.2572, 0.311]], "relaxed_in": "r²SCAN", "starting_structure": "a calculated one, made by putting other elements into a structure from the Materials Project or the Crystallography Open Database and relaxing it with the learned potential PET-OMat"}, "ground_state": {"method": "r²SCAN", "program": "dft", "energy_above_hull_meV_per_atom": 0, "magnetic_order": "none"}, "notes_on_the_results": {"notes": ["The bands have a gap of 2.15 eV, against a gap of 2.07 eV without spin–orbit coupling.", "Within 0.3 eV of their top, the valence bands have maxima at the zone-boundary point k = (1, 0, 0) (one valley) and at the zone-boundary point k = (0.5, 0.5, −0.5) (one valley, 0.14 eV lower). Here k is in the reciprocal axes of the conventional cell. Valleys with a barrier of under 15 meV between them count as one.", "The values without an axis are for grains of all orientations side by side. In so low a symmetry the axes are the conductivity's principal ones, which are found anew at each doping and temperature. It can conduct under 5% as well along the third as it does at best, so the coefficient there is of little use."]}, "run_times": {"this_property": ["r²SCAN+SOC single point with band energies, 2 runs (12 atoms, 64 k-points): 28 s (bands at 78 k-points) and 47 s (bands at 205 k-points) on 16 vCPUs (Intel Xeon).", "BoltzTraP2, band interpolation and Boltzmann transport (12 atoms, 5 bands, 243 irreducible k-points): 6 s on 4 vCPUs (AMD EPYC).", "BoltzTraP2, band interpolation and search for valleys (12 atoms, 5 bands, 243 irreducible k-points): 3 s on 4 vCPUs (AMD EPYC).", "Together these used 21 vCPU-minutes."]}}